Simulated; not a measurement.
{"formula": "Ca8Bi5P", "space_group": "I-4", "property": "Bader charges", "method": {"name": "r²SCAN+rVV10, with Bader's analysis of the density", "program": "our DFT code", "known_error": "In our tests on over 100 crystals, our DFT code's and VASP's mean charges of an element differed by 0.01 e in the median, and by about 0.3 e at most, in perchlorates, where our DFT code's match a calculation with all the electrons."}, "notes": ["Sites are numbered by element in the order of the structure's list, and are given only where an element's atoms differ by 0.05 e or more.", "A Bader charge is not an oxidation state: in a salt it's usually smaller, and in an alloy it also counts how the atoms share the space.", "Our own script averages the atoms' charges, and gives any maximum of the density on a bond between two like atoms of a non-metal or metalloid to those atoms.", "Electrons between the atoms, as in an electride, count as an atom's unless the density has a maximum there.", "The values leave out spin–orbit coupling."], "caution": "The crystal's structure or ground state is in some doubt; see the notes after the results.", "structure": {"cell": {"a": 9.409, "c": 9.526}, "sites": [["Ca", "8g", 0.0694, 0.197, 0.3023], ["Ca", "8g", 0.074, 0.3307, 0.9612], ["Bi", "2a", 0, 0, 0], ["Bi", "8g", 0.1216, 0.2521, 0.6316], ["P", "2c", 0, 0.5, 0.25]], "relaxed_in": "r²SCAN+rVV10", "starting_structure": "a calculated one from the Alexandria database"}, "values": {"mean_charges_e": {"Ca": 1.37, "Bi": -1.77, "P": -2.09}, "charges_of_unlike_sites_e": {"Bi1": -1.72, "Bi2": -1.79}, "mean_basin_volumes_Å3": {"Ca": 15.5, "Bi": 51.2, "P": 41.4}}, "ground_state": {"method": "r²SCAN+rVV10", "program": "our DFT code", "energy_above_hull_meV_per_atom": 35, "magnetic_order": "none"}, "notes_on_the_results": {"notes": ["The remaining notes are on the crystal's structure and ground state.", "The ground state's Fermi level lies about 0.7 eV below a gap of about 1.2 eV, with 2 holes between them for every 14 atoms.", "Spin–orbit coupling takes the ground state's density of states at the Fermi level from 0.60 to 0.35 per eV per atom. So large a change may come from a sharp peak, and is then unreliable."]}, "run_times": {"this_property": ["Our DFT code, r²SCAN+rVV10 single point with Bader charges (14 atoms, 6×6×6 k-mesh): 26 s on 16 vCPUs (AMD EPYC)."]}}